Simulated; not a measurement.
{"property": "capture of carriers at a defect's level", "host": "bixbyite In₂O₃", "formula": "In2O3", "space_group": "Ia-3", "defect": "Sn on a site of In next to an interstitial F", "symbol": "Sn_In–F_i", "level": "(+1/0)", "lies_on": "site 1 of In's 2 kinds (6 O at a mean 2.18 Å in the crystal)", "method": "Every value is calculated by DFT, and not measured, in our plane-wave PAW DFT code. Each is under its method's name: the screened hybrid HSE06; DD-r²SCAN, which is r²SCAN with a share of 1/ε∞ = 0.232 of unscreened exact exchange; the middle-range hybrid HISS; or plain r²SCAN, whose gap is too narrow. The cell has 160 sites, on r²SCAN's lattice, with one mean-value k-point and smooth cutoffs centred on 510 eV (HSE06 and HISS) and 570 eV (DD-r²SCAN and r²SCAN). Each charge's start came from a search of many sites, shapes and spins in r²SCAN and HSE06, on an earlier build. HSE06 relaxed those starts. To find two states that a downhill path joins, one charge's structure is then given the other charge and relaxed. Each method relaxed both states at those spins, and followed each along the line through the minima, with closed shells kept unpolarised. Lower electronic states were searched for at both minima's structures, and not at the other points. The points take a looser SCF tolerance than the default, which moved a test's energy by under 0.2 meV. Where the carrier leaves its orbital on the defect, the difference of the two curves is extended as a straight line. Levels have Kumagai and Oba's correction (Phys. Rev. B 89, 195205), and count from that method's own band edges. The ions beyond the cell are added, as a second vibration that a point charge displaces, to the relaxation energies, Huang–Rhys factors, light, barriers and cross-sections. Cross-sections follow Alkauskas, Yan and Van de Walle (Phys. Rev. B 90, 075202), on each method's anharmonic curves. All take HSE06's electron–phonon coupling with the bands within 26 meV of the edge, uncorrected for the cell's charge, and a point charge's Sommerfeld factor at HSE06's harmonic mean mass. That analysis is by our own code. There is no spin–orbit coupling, dispersion term, vibrational entropy or narrowing of the gap by vibrations.", "lab_check": {"result": "This kind missed most of the marks that were set before it was compared with measurements. Only its levels passed. The figures are HSE06's, mostly for Si, Ge and GaN, and no gate oxide or silicon nitride was checked.", "levels": "Passed in HSE06 and DD-r²SCAN, and missed in the other two. 55 of 57 were found, and missed by 0.13 eV on average (10% of the gap), and by up to 0.67. DD-r²SCAN's missed by 0.13, HISS's by 0.18 and r²SCAN's by 0.28. Differences within a host missed by 0.14 eV, which is 90% of their mean size, though those over 0.2 eV had the right sign in 93% of pairs. The only three in oxides (Ga₂O₃ and ZnO) were all about 0.4 eV too shallow (34 to 71% of their depth). HSE06's gaps of GaN and AlN are 8% too narrow, and the other hybrids' 5 to 16% too wide. Oxides' gaps may be further off.", "relaxation_energies": "Missed. 20 were too large by 0.17 eV on average (53% of the measured mean), as an offset and not a factor, and the other hybrids' were larger still. In GaN about 0.07 eV of that comes from how the measured ones are defined. Changes within a host were good to 28%, and those over 0.1 eV had the right sign in 96% of pairs. Ten phonon energies were 37% too low, largely as they leave out the ions beyond the cell.", "light": "Missed. All 16 energies were too low, by 0.45 eV on average (17%; DD-r²SCAN's missed by 12% and HISS's by 11%) and by up to 1.3 in ZnO, though changes over 0.2 eV within a host all had the right sign. Ten widths in GaN were within 11% on average, but their order was unreliable.", "cross_sections": "Missed badly. 30 of 44 got a value. The 16 that release under three times their relaxation energy were off by a median factor of 10, and by up to 10⁵. The other 14 were off by a median factor of about 6,000, and by up to 10¹⁰ or more, nearly all too low, as were all 7 at attractive centres.", "barriers": "Missed. The cross-sections' own had a value for only 11, which missed by 0.02 eV on average, or as much as their size. Of the 16 classical barriers on the curves, 8 were under 0.1 eV, and the rest were 0.12 to 2.3 eV. So a high barrier or a small cross-section here doesn't show that the real capture is slow."}, "known_error": "A random sample, of 69 levels of 25 defects, was repeated in HSE06 in a cell about twice as large, at one k-point. In gaps over 2 eV the levels moved by 0.3% of the gap on average, the relaxation energies by 1.5% of their mean and the barriers by 5% of theirs. In narrower gaps those were 1.3%, 7% and 27%, the last mostly in a few cases. Cross-sections typically moved under twofold, but at worst by over 10⁵ (in Ge). By the later, fuller set of those repeats, about one in nine distances between the minima, and one in seven Huang–Rhys factors, moved by 10% or more. Searching 26 crossings in all coordinates changed their barriers by about 20% of their mean, and lowered 5 by over 0.1 eV. In a small cell, VASP's HSE06 repeated 172 sums of the two relaxation energies to 0.3% of their mean in the wider gaps, and to 0.5% in the narrower. In one more it ended in another electronic state, and was 55% higher. A barrier that rests on an extended curve is rough. Searching 61 defects again, with three times the random moves, found a lower state at 7 of their 183 stable charges (4%).", "definitions": "Q is the mass-weighted distance along the straight line from the higher charge's minimum (x = 0) to the lower's (x = 1). A charge's relaxation energy is its energy at the other's structure above its own minimum. Its phonon energy is from the cell's curvature along Q about that minimum, and its Huang–Rhys factor counts the phonons in its relaxation. A barrier on the curves is the least classical energy at which the two states meet, with the carrier at its band's edge. Tunnelling or a crossing off the line can make a real activation energy far lower, and a repulsive centre's field adds to it. Marcus's is (released − λ)²/4λ, for the mean relaxation energy λ, where the two are within twofold. A capture is inverted if it releases more than the final charge's relaxation energy. Light's energies are vertical ones, between the level and that band's edge. They're given where they lie in the gap and both charges keep the carrier on the defect, and don't show that it glows. A width is at half height, for a Gaussian. It takes one vibration along the line for all those in the cell, and so is narrower than they would give wherever soft and stiff ones both take part. A cross-section is for direct capture by many phonons alone, into one final structure, and is the coefficient over √(3kT/m), with the density-of-states mass. It leaves out capture through excited or hydrogen-like states, other vibrations, Auger capture and light, so a real one can be far larger. The carrier is taken to be in its band, though many oxides trap holes by themselves. A host's atom between the sites, with an empty site beside it, has sometimes just swung aside by about 1 Å, with its bonds whole. A small v is a vacancy.", "notes_with_values_in_HSE06_unless_they_name_another_method": ["In this host HSE06 traps a hole with no defect, about 0.12 eV from its band's edge. So a defect binds one only by as much as its level is deeper than that.", "Some of these results are doubtful; see the notes after them."], "band_gap_eV": {"HSE06": 2.6, "DD-r²SCAN": 3.52, "HISS": 3.55, "r²SCAN": 1.67}, "level_above_valence_band_eV": {"HSE06": 0.7, "DD-r²SCAN": 1.26, "HISS": 1.23, "r²SCAN": 0.01}, "distance_between_the_minima_u½Å": {"HSE06": 5.28, "DD-r²SCAN": 5.2, "HISS": 5.2, "r²SCAN": 5.07}, "longest_move_of_an_atom_Å": {"HSE06": 0.59, "DD-r²SCAN": 0.56, "HISS": 0.55, "r²SCAN": 0.58}, "part_of_each_relaxation_energy_from_ions_beyond_the_cell_eV": 0.22, "states": [{"charge": 1, "net_spin_μB": 1, "structure_in_HSE06": "One F lies between the sites, with 3 In at 2.13 to 2.52 Å and 5 O at 2.29 to 2.76 Å. One Sn lies on a 6-fold site of In, with 6 O at 2.01 to 2.10 Å. Those two atoms are 4.40 Å apart. Of the host's other atoms, these have drawn apart: O–In from 2.21 to 3.09 Å.", "relaxation_is_a_rough_one_from_an_extended_curve_in": "HSE06, DD-r²SCAN, HISS and r²SCAN", "relaxation_energy_eV": {"HSE06": 1.25, "DD-r²SCAN": 1.3, "HISS": 1.52, "r²SCAN": 0.84}, "phonon_energy_meV": {"HSE06": 21, "DD-r²SCAN": 22, "HISS": 23, "r²SCAN": 17}, "Huang_Rhys_factor": {"HSE06": 53.0, "DD-r²SCAN": 52.0, "HISS": 61.0, "r²SCAN": 39.0}}, {"charge": 0, "net_spin_μB": 0, "structure_in_HSE06": "One F lies between the sites, with 4 In at 2.19 to 2.55 Å and 6 O at 2.44 to 2.62 Å. One Sn lies on a 6-fold site of In, with 6 O at 2.00 to 2.10 Å. Those two atoms are 4.15 Å apart.", "relaxation_energy_eV": {"HSE06": 1.62, "DD-r²SCAN": 1.67, "HISS": 1.71, "r²SCAN": 1.4}, "phonon_energy_meV": {"HSE06": 26, "DD-r²SCAN": 27, "HISS": 27, "r²SCAN": 26}, "Huang_Rhys_factor": {"HSE06": 56.0, "DD-r²SCAN": 57.0, "HISS": 59.0, "r²SCAN": 49.0}}], "electron_capture": {"reaction": "Sn_In–F_i(+1) + e⁻ → Sn_In–F_i(0)", "centre": "attractive", "energy_released_eV": {"HSE06": 1.91, "DD-r²SCAN": 2.26, "HISS": 2.31, "r²SCAN": 1.66}, "barrier_on_the_curves_eV": {"HSE06": 0.02, "DD-r²SCAN": 0.07, "HISS": 0.07, "r²SCAN": 0.01}, "Marcus's_barrier_eV": {"HSE06": 0.04, "DD-r²SCAN": 0.1, "HISS": 0.07, "r²SCAN": 0.07}, "emitted_light_eV": {"HSE06": 0.29, "DD-r²SCAN": 0.59, "HISS": 0.6, "r²SCAN": 0.26}, "its_width_at_0_K_eV": {"DD-r²SCAN": 0.47, "HISS": 0.48}, "no_cross_section": "No usable electron–phonon coupling was obtained."}, "hole_capture": {"reaction": "Sn_In–F_i(0) + h⁺ → Sn_In–F_i(+1)", "centre": "neutral", "energy_released_eV": {"HSE06": 0.7, "DD-r²SCAN": 1.26, "HISS": 1.23, "r²SCAN": 0.01}, "barrier_rests_on_an_extended_curve_in": "HSE06, DD-r²SCAN, HISS and r²SCAN", "barrier_on_the_curves_eV": {"HSE06": 0.09, "DD-r²SCAN": 0.0, "HISS": 0.02}, "Marcus's_barrier_eV": {"HSE06": 0.09, "DD-r²SCAN": 0.01, "HISS": 0.02, "r²SCAN": 0.28}, "absorbed_light_that_frees_the_carrier_eV": {"HSE06": 2.32, "DD-r²SCAN": 2.93, "HISS": 2.95, "r²SCAN": 1.41}, "doubts_on_the_cross_section": "A value over 8.5e-15 cm² passes what s-wave scattering allows at 300 K, so it only shows that the capture is very fast.", "direct_multiphonon_cross_section_at_300_K_cm²": {"HSE06": 6.8e-16, "DD-r²SCAN": 1.9e-14, "HISS": 7.5e-15, "r²SCAN": 8.5e-19}, "its_range_among_the_hybrids_in_decades": 1.4, "in_HSE06": {"coupling_eV_per_u½Å": 0.0099, "coupling_taken_at": "Sn_In–F_i(+1)", "Sommerfeld_factor_at_300_K": 1.0, "coefficient_at_300_K_cm³_per_s": 3.6e-09, "cross_section_cm²": {"150 K": 1.9e-16, "450 K": 1.1e-15}, "its_activation_energy_near_300_K_eV": 0.04}}, "agreement_between_methods": {"the_level_lies": {"in the gap's lower half": "HSE06, DD-r²SCAN, HISS and r²SCAN"}, "the_lower_barrier_on_the_curves_is": {"the electron's": "HSE06 and r²SCAN", "the hole's": "DD-r²SCAN and HISS"}, "the_electron's_capture_is": {"inverted": "HSE06, DD-r²SCAN, HISS and r²SCAN"}, "the_hole's_capture_is": {"not inverted": "HSE06, DD-r²SCAN, HISS and r²SCAN"}, "range_of_λ_among_the_hybrids_as_percent_of_its_mean": 12}, "atoms_in_HSE06": {"orbital_that_takes_the_carrier": "By Löwdin's projections at x = 0.4 and one k-point, which can make like atoms differ, it has 73% on O7 (mostly p) and 6% on F1 (mostly p), and 2% on the half of the atoms that is furthest from the defect.", "bonds_and_near_distances_that_change_most_Å_from_+1_to_0": ["O7–In1 3.090 → 2.320", "In3–F1 2.522 → 2.192", "In1–O10 2.145 → 2.276", "O7–In4 2.266 → 2.145", "In3–O1 2.334 → 2.443", "In2–O11 2.166 → 2.260"], "columns": "atom | place at x = 0, in Å from the defect's middle | move to x = 1, in Å | moments at x = 0 and 1, in μB | Bader charges likewise", "nearest_atoms": ["F1 | 0.81 1.75 -1.07 | -0.09 0.07 0.58 | 0.07 0.00 | -0.78 -0.81", "Sn1 | -0.81 -1.75 1.07 | -0.01 0.02 -0.03 | 0.00 0.00 | 2.56 2.56", "O1 | 0.02 -0.48 -0.26 | -0.04 -0.03 -0.07 | 0.00 0.00 | -1.31 -1.31", "O2 | -1.71 -3.08 2.35 | 0.00 0.01 -0.01 | 0.00 0.00 | -1.32 -1.32", "O3 | 0.50 -0.80 2.39 | 0.01 0.01 -0.03 | 0.00 0.00 | -1.32 -1.32", "O4 | -2.12 -2.61 -0.32 | -0.01 -0.02 -0.01 | 0.00 0.00 | -1.32 -1.32", "O5 | 0.56 -3.05 0.15 | -0.01 -0.01 0.00 | 0.00 0.00 | -1.32 -1.32", "O6 | -2.17 -0.41 1.94 | 0.00 0.00 0.00 | 0.00 0.00 | -1.32 -1.32", "In1 | -0.93 0.71 -1.76 | 0.16 0.18 -0.08 | 0.00 0.00 | 2.01 2.02", "In2 | 2.20 3.41 -1.42 | -0.14 -0.08 -0.06 | 0.01 0.00 | 2.03 2.02", "O7 | 0.79 2.96 -3.01 | -0.22 -0.43 0.19 | 0.82 0.00 | -0.77 -1.30", "In3 | 1.73 0.55 0.95 | 0.01 0.01 0.04 | 0.00 0.00 | 2.01 2.02", "O8 | 3.02 2.05 0.15 | 0.04 -0.03 0.00 | 0.00 0.00 | -1.30 -1.30", "O9 | 0.58 4.39 -0.39 | -0.03 0.04 -0.02 | 0.00 0.00 | -1.30 -1.30", "In4 | 1.77 1.20 -4.07 | -0.04 0.02 0.00 | 0.01 0.00 | 1.98 1.97", "O10 | -2.18 -0.78 -2.65 | 0.03 0.06 0.01 | 0.00 0.00 | -1.31 -1.31", "O11 | 3.37 4.84 -0.28 | -0.05 -0.04 -0.03 | 0.00 0.00 | -1.31 -1.31", "O12 | 0.16 1.96 -5.41 | 0.01 0.01 -0.05 | 0.00 0.00 | -1.31 -1.31", "O13 | 0.64 2.04 -8.16 | 0.00 0.00 -0.03 | 0.00 0.00 | -1.31 -1.32"]}, "curves_in_HSE06": {"columns": "x | Q in u½Å | the cell's energy in eV above its own minimum, of Sn_In–F_i(+1) | of Sn_In–F_i(0). Brackets mark a point that the curve leaves out, as one charge's electrons are changing their state there or before it, and a dash one that wasn't obtained.", "points": ["-1.19 | -6.27 | 2.610 | (5.804)", "-0.90 | -4.73 | 1.416 | 4.424", "-0.61 | -3.22 | 0.622 | 3.284", "-0.33 | -1.73 | 0.169 | 2.322", "0.00 | 0.00 | 0.000 | 1.397", "0.20 | 1.06 | 0.053 | 0.943", "0.40 | 2.11 | 0.198 | 0.569", "0.60 | 3.17 | 0.397 | 0.277", "0.80 | 4.22 | (0.579) | 0.078", "1.00 | 5.28 | (0.720) | 0.000", "1.28 | 6.74 | (0.963) | 0.219", "1.44 | 7.61 | – | 0.657", "1.60 | 8.45 | – | 1.472", "1.74 | 9.19 | – | 2.685"]}, "host_crystal": {"primitive_cell_Å": ["5.0785 5.0785 5.0785", "5.0785 -5.0785 -5.0785", "-5.0785 5.0785 -5.0785"], "supercell_matrix": [[-1, 1, 0], [-1, -1, -2], [-1, -2, -1]], "nearest_image_Å": 14.4, "means_over_directions_in_r²SCAN": {"optical_permittivity": 4.31, "static_permittivity": 10.5, "mean_longitudinal_optical_phonon_meV": 70}, "masses_of_one_band_and_valley_in_HSE06": {"electron": {"density_of_states": 0.22, "harmonic_mean": 0.22}, "hole": {"density_of_states": 5.0, "harmonic_mean": 4.4}}}, "notes_on_the_results": {"notes_with_values_in_HSE06_unless_they_name_another_method": ["In Sn_In–F_i(+1) the parts have moved apart.", "When the search's Sn_In–F_i(+1), which is 0.28 eV above the lowest, was given an electron, it relaxed to a state 0.20 eV above the lowest Sn_In–F_i(0), which lies on site 1 of In's 2 kinds (6 O at a mean 2.18 Å in the crystal)."]}, "run_times": ["HSE06 relaxation and search for lower electronic states in our DFT code, 4 runs (161 atoms): 22 to 60 s each on one H100.", "HSE06 in our DFT code: both charges' relaxations, the points of both curves, and the searches for lower electronic states (161 atoms): 228 s on one H100.", "HSE06 relaxation of the perfect supercell, and band edges in the primitive cell, in our DFT code (160 atoms): 18 s on one H200.", "HSE06 electron–phonon couplings with the band edges in our DFT code (161 atoms): 253 s on one H100.", "DD-r²SCAN in our DFT code: both charges' relaxations, the points of both curves, and the searches for lower electronic states (161 atoms): 384 s on one H100.", "DD-r²SCAN relaxation of the perfect supercell, and band edges in the primitive cell, in our DFT code (160 atoms): 16 s on one H100.", "HISS in our DFT code: both charges' relaxations, the points of both curves, and the searches for lower electronic states (161 atoms): 359 s on one H100.", "HISS relaxation of the perfect supercell, and band edges in the primitive cell, in our DFT code (160 atoms): 38 s on one H200.", "r²SCAN in our DFT code: both charges' relaxations, the points of both curves, and the searches for lower electronic states (161 atoms): 1,527 s on 32 vCPUs (AMD EPYC 9755).", "r²SCAN relaxation of the perfect supercell, and band edges in the primitive cell, in our DFT code (160 atoms): 84 s on 32 vCPUs (Intel Xeon)."]}